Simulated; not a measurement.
{"formula": "Ag2GeF7", "space_group": "C2/c", "property": "phonon spectrum", "method": {"name": "harmonic phonons by finite displacements in r²SCAN", "program": "Our DFT code for the forces and phonopy 4.13 for the dynamical matrices, with our own scripts for the force constants, their interpolation and the sums", "known_error": "In our tests of r²SCAN, 11 of 136 crystals with a measured structure had an imaginary mode, and in 7 crystals whose lowest mode was at 20i to 73i cm⁻¹, VASP's lay within 9 cm⁻¹ of it. Those tests had phonopy's usual interpolation, and not this one, which hasn't been tested against measurement. It's least sure for the softest sound waves, which it can make too stiff or too soft, above all in layers, chains or molecules."}, "notes": ["The force constants are from frozen waves at 6 distinct wavevectors, on a superlattice that is at least 12 Å across.", "The LO–TO splitting is from Born charges and ε∞ found by perturbation theory in our DFT code with PBEsol+U, on the crystal as relaxed in PBEsol+U, with a U of 5 eV on Ag, so the longitudinal modes and the highest frequency are less sure than the rest.", "The optical frequencies at Γ are without the shift of the longitudinal modes.", "The zone's boundary is listed only where a wave doubles the cell.", "A negative frequency is an imaginary one.", "Wavevectors q are in the reciprocal axes of the conventional cell.", "The remaining notes are on the crystal's structure and ground state.", "r²SCAN can choose the wrong magnetic order, or give one to a crystal that really has none."], "caution": "Some of these results are doubtful; see the notes after them.", "values": {"has_imaginary_modes": true, "most_imaginary_frequency_cm-1": -30, "most_imaginary_at": "Γ", "highest_frequency_cm-1": 656, "optical_frequencies_at_gamma_cm-1": [-30, -18, 24, 36, 38, 42, 45, 54, 61, 76, 86, 92, 104, 111, 112, 117, 121, 123, 126, 134, 139, 154, 155, 204, 210, 222, 223, 235, 238, 282, 289, 305, 307, 320, 328, 329, 332, 338, 340, 343, 345, 351, 364, 394, 404, 452, 461, 468, 476, 569, 572, 593, 594, 597, 609, 612, 613], "highest_longitudinal_frequency_at_gamma_cm-1": 656, "frequencies_at_zone_boundary_cm-1": {"q = (1, 0, 0)": [-29, -12, 19, 26, 27, 35, 41, 43, 46, 56, 57, 77, 81, 86, 91, 96, 102, 104, 116, 116, 125, 130, 132, 142, 148, 157, 207, 212, 222, 231, 235, 242, 280, 289, 307, 309, 323, 325, 325, 329, 336, 342, 343, 347, 370, 374, 397, 402, 453, 462, 480, 482, 569, 578, 593, 595, 596, 611, 613, 617], "q = (1/2, 1/2, 0)": [-25, -20, 4, 26, 35, 36, 41, 42, 46, 51, 55, 62, 76, 83, 91, 98, 105, 115, 117, 119, 130, 133, 139, 144, 145, 157, 208, 210, 223, 225, 242, 242, 280, 286, 312, 315, 323, 323, 330, 334, 340, 341, 342, 347, 366, 368, 397, 404, 456, 458, 471, 474, 573, 574, 599, 599, 607, 609, 618, 620], "q = (0, 0, 1/2)": [-23, -23, 17, 17, 21, 21, 41, 41, 55, 55, 65, 65, 80, 80, 93, 93, 105, 105, 121, 121, 136, 136, 140, 140, 153, 153, 207, 207, 219, 219, 245, 245, 287, 287, 308, 308, 324, 324, 333, 333, 336, 336, 350, 350, 374, 374, 401, 401, 456, 456, 472, 472, 570, 570, 595, 595, 613, 613, 616, 616], "q = (1/2, 1/2, 1/2)": [-16, 20, 20, 20, 30, 32, 35, 47, 53, 57, 65, 70, 78, 80, 88, 94, 95, 98, 118, 120, 133, 138, 142, 143, 147, 155, 207, 213, 223, 225, 242, 242, 283, 285, 310, 320, 325, 326, 331, 332, 334, 338, 344, 345, 368, 377, 398, 401, 452, 459, 472, 474, 570, 575, 594, 597, 608, 612, 623, 625], "q = (1, 0, 1/2)": [-7, -7, 31, 31, 38, 38, 39, 39, 61, 61, 73, 73, 78, 78, 84, 84, 102, 102, 111, 111, 136, 136, 141, 141, 147, 147, 209, 209, 225, 225, 241, 241, 286, 286, 310, 310, 322, 322, 330, 330, 334, 334, 345, 345, 375, 375, 400, 400, 457, 457, 481, 481, 573, 573, 596, 596, 605, 605, 615, 615]}, "dispersion_cm-1": {"(ζ, 0, 0)": {"ζ = 0": [-18, -17, 0, 0, 0, 24, 36, 38, 42, 45, 54, 61, 76, 86, 92, 104, 111, 112, 117, 123, 126, 134, 136, 139, 154, 159, 203, 210, 222, 223, 238, 248, 282, 289, 307, 320, 320, 328, 332, 337, 340, 343, 345, 351, 351, 364, 404, 414, 452, 463, 468, 476, 569, 572, 594, 597, 609, 612, 613, 652], "ζ = 1/2*": [-18, -15, 21, 23, 29, 38, 42, 42, 46, 49, 60, 60, 75, 87, 88, 103, 106, 106, 117, 122, 126, 128, 139, 143, 147, 155, 207, 209, 221, 224, 240, 247, 281, 289, 310, 315, 320, 325, 328, 333, 338, 343, 344, 349, 360, 366, 400, 403, 456, 457, 473, 474, 570, 574, 597, 601, 603, 612, 614, 632], "ζ = 1": [-29, -12, 19, 26, 27, 35, 41, 43, 46, 56, 57, 77, 81, 86, 91, 96, 102, 104, 116, 116, 125, 130, 132, 142, 148, 157, 207, 212, 222, 231, 235, 242, 280, 289, 307, 309, 323, 325, 325, 329, 336, 342, 343, 347, 370, 374, 397, 402, 453, 462, 480, 482, 569, 578, 593, 595, 596, 611, 613, 617]}, "(0, ζ, 0)": {"ζ = 0": [-30, -18, 0, 0, 0, 24, 36, 39, 42, 45, 54, 61, 77, 86, 92, 104, 112, 117, 121, 123, 126, 131, 134, 140, 154, 155, 204, 210, 223, 225, 235, 238, 282, 293, 305, 307, 321, 328, 329, 332, 338, 340, 343, 351, 364, 370, 394, 404, 452, 461, 468, 484, 569, 584, 593, 594, 597, 609, 612, 621], "ζ = 1/2*": [-31, -11, -4, 20, 24, 30, 35, 43, 45, 47, 53, 63, 79, 83, 90, 100, 108, 111, 114, 119, 126, 135, 138, 142, 144, 158, 206, 214, 225, 228, 229, 240, 280, 287, 303, 314, 323, 327, 327, 334, 338, 340, 345, 346, 366, 374, 389, 408, 453, 460, 472, 481, 571, 583, 591, 594, 602, 610, 614, 620], "ζ = 1": [-29, -12, 19, 26, 27, 35, 41, 43, 46, 56, 57, 77, 81, 86, 91, 96, 102, 104, 116, 116, 125, 130, 132, 142, 148, 157, 207, 212, 222, 231, 235, 242, 280, 289, 307, 309, 323, 325, 325, 329, 336, 342, 343, 347, 370, 374, 397, 402, 453, 462, 480, 482, 569, 578, 593, 595, 596, 611, 613, 617]}, "(0, 0, ζ)": {"ζ = 0": [-23, -18, 0, 0, 0, 24, 36, 38, 42, 45, 54, 61, 76, 92, 92, 104, 111, 117, 118, 123, 125, 126, 134, 139, 154, 165, 203, 210, 222, 223, 238, 251, 282, 289, 307, 318, 320, 328, 332, 333, 340, 343, 345, 351, 364, 371, 404, 449, 452, 467, 468, 476, 569, 572, 593, 597, 609, 612, 613, 626], "ζ = 1/4*": [-22, -20, 9, 10, 20, 25, 31, 42, 47, 56, 59, 59, 74, 89, 92, 103, 107, 108, 120, 122, 128, 135, 135, 141, 152, 161, 205, 209, 220, 221, 240, 250, 284, 288, 306, 315, 321, 327, 330, 334, 339, 339, 348, 350, 366, 374, 400, 431, 453, 460, 469, 475, 570, 572, 594, 596, 611, 613, 613, 621], "ζ = 5/12*": [-23, -22, 16, 16, 19, 24, 37, 43, 53, 55, 63, 67, 74, 85, 91, 96, 104, 105, 120, 121, 133, 138, 139, 141, 152, 155, 207, 208, 219, 219, 243, 247, 286, 288, 306, 310, 323, 325, 331, 334, 336, 337, 350, 350, 371, 376, 399, 408, 455, 457, 471, 473, 570, 571, 595, 596, 613, 613, 615, 618], "ζ = 1/2": [-23, -23, 17, 17, 21, 21, 41, 41, 55, 55, 65, 65, 80, 80, 93, 93, 105, 105, 121, 121, 136, 136, 140, 140, 153, 153, 207, 207, 219, 219, 245, 245, 287, 287, 308, 308, 324, 324, 333, 333, 336, 336, 350, 350, 374, 374, 401, 401, 456, 456, 472, 472, 570, 570, 595, 595, 613, 613, 616, 616]}}, "density_of_states": {"bin_width_cm-1": 40, "percent_of_modes": [9, 10, 10, 11, 0, 8, 2, 6, 14, 5, 2, 6, 0, 0, 6, 7, 0], "percent_imaginary": 2.6}, "mean_frequency_cm-1": null, "zero_point_energy_meV_per_atom": null, "vibrational_entropy_J_per_K_mol_atoms": null, "isochoric_heat_capacity_J_per_K_mol_atoms": null}, "structure": {"cell": {"a": 9.23, "b": 8.053, "c": 9.446, "beta": 113.19}, "sites": [["Ag", "8f", 0.116, 0.1781, 0.1255], ["Ge", "4e", 0, 0.8117, 0.25], ["F", "4e", 0, 0.2857, 0.25], ["F", "8f", 0.0865, 0.026, 0.8951], ["F", "8f", 0.0986, 0.3388, 0.895], ["F", "8f", 0.1682, 0.179, 0.6989]], "relaxed_in": "r²SCAN", "starting_structure": "a calculated one from the Alexandria database"}, "ground_state": {"method": "r²SCAN", "program": "our DFT code", "energy_above_hull_meV_per_atom": 63, "magnetic_order": "antiferromagnetic", "kind_of_order_is_decided_in_this_method": false}, "notes_on_the_results": {"notes": ["For the interpolation, each force constant, apart from the dipoles' part, which is summed by Ewald's method, is shared among its pair's periodic images, with weights that fall as the seventh power of their distance, and the shares are then adjusted to meet Born and Huang's conditions of rotational invariance and zero stress. That leaves the modes at the superlattice's own wavevectors as they were calculated.", "There are imaginary modes at 6 of the 6 wavevectors that were calculated. The lowest calculated mode is 30i cm⁻¹ at Γ. It has 83% of its kinetic energy on F and 14% on Ag. F moves furthest. So the crystal would distort at 0 K, unless zero-point motion prevents it. Heat can make such a structure stable, which harmonic phonons can't show.", "The sums over the modes don't count as values, since they need every mode to be real. With every imaginary mode, which is 2.6% of all, taken as a real one of the same size, the sums over the zone give a mean frequency of 258 cm⁻¹, a zero-point energy of 48.0 meV per atom, and at 298 K an entropy of 31.6 and a heat capacity of 21.1 J/(K·mol of atoms). The lowest gap in the spectrum runs from 166 to 203 cm⁻¹.", "The forces are those of its calculated antiferromagnetic order at 0 K.", "The dispersion's lines are in the reciprocal axes of the conventional cell, and run from Γ up to the wave that doubles the primitive cell. A point with * is interpolated, which is least sure for the lowest branches, and can make a real mode imaginary, or an imaginary one real. At ζ = 0 the longitudinal modes have their shift for that direction. A mode with * that lies below the lowest calculated one may be the interpolation's own error.", "The remaining notes are on the crystal's structure and ground state.", "The crystal's relaxation moved far from the starting structure.", "The magnetic order is undecided, since the lowest states are too close to rank with confidence.", "The gap depends on the order: in r²SCAN and on the same k-points, another state, with a net moment of 1.0 μB per formula unit, has a gap that is 0.12 eV narrower.", "Where a spin is spread over several atoms, as here, the gap in r²SCAN was typically about half of HSE06's in our tests."]}, "run_times": {"this_property": ["Our DFT code, r²SCAN single point, 139 runs (spin-polarised): from 43 s (20 atoms, 240 k-points) to 4.5 min (40 atoms, 120 k-points) on 16 vCPUs (AMD EPYC), summing to 6.5 h.", "Our DFT code, PBEsol+U single point, 4 runs (20 atoms, spin-polarised): from 14 s (18 k-points, light settings) to 21 s (32 k-points) on 4 vCPUs (AMD EPYC), summing to 67 s.", "Our DFT code, PBEsol+U single point (20 atoms, 128 k-points, spin-polarised): 32 s on 16 vCPUs (AMD EPYC).", "Our DFT code, PBEsol+U search for the lowest filling of the orbitals, 2 runs (20 atoms, 9 k-points, spin-polarised, light settings): 15 to 17 s each on 4 vCPUs (AMD EPYC).", "Our DFT code, PBEsol+U relaxation (20 atoms, 75 k-points, spin-polarised, 11 steps): 69 s on 16 vCPUs (AMD EPYC).", "Our DFT code, PBEsol+U single point with band energies, 2 runs (20 atoms, 128 k-points, spin-polarised): 31 s (bands at 34 k-points) and 54 s (bands at 133 k-points) on 16 vCPUs (AMD EPYC).", "Our DFT code, PBEsol+U DFPT permittivity and Born charges with their ground state (20 atoms, 128 k-points, 256-point k-mesh for the field's response in a reduced basis, spin-polarised): 6.8 min on 32 vCPUs (AMD EPYC).", "phonopy, phonon spectrum and thermal properties from given force constants (20 atoms): 8 s on 4 vCPUs (AMD EPYC).", "phonopy, phonon spectrum and thermal properties from given force constants (20 atoms): 92 s on 1 vCPU (Intel Xeon).", "phonopy, phonon density of states from given force constants (20 atoms): 25 s on 1 vCPU (Intel Xeon).", "phonopy, phonon dispersion from given force constants (20 atoms): 1 s on 1 vCPU (Intel Xeon).", "Together these used 108 vCPU-hours."]}}